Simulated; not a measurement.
{"formula": "Y4Ir7Ge6", "space_group": "Im-3m", "property": "optical response and colour of a metal", "method": {"name": "r²SCAN", "program": "dft", "known_error": "In our tests on 21 metals, its reflectance near 633 nm missed the measured one by 4 percentage points in the median, but by 19 to 28 in copper, TiN and AuAl₂, and in an earlier test by 38 in VN."}, "notes": ["The spectrum is that of independent particles, without local fields or spin–orbit coupling. The free electrons' damping isn't calculated, but taken as 0.1 eV. The transitions between bands are smeared by 0.1 eV, and their lifetimes, which would smooth peaks and dips, are left out.", "A reflectance is a flat surface's at normal incidence, and the colour is that of its mirror reflection in daylight. They and ε are means over polarisations. The film is free-standing and has that mean ε, and the sunlight is AM1.5G. The sphere is far smaller than the wavelength, and a value for a range is a mean over photon energy. The dip is the lowest clear local minimum from 390 to 750 nm, and its place is only rough.", "The lowest plasmon is taken as the first energy at which ε₁ rises through zero with an ε₂ under 2, or under 5 if that zero is sharp. The strongest peak of energy loss can lie far higher. Over 8 eV ε₁ often grazes zero, so the plasmon can be many eV wide, and another zero could have counted. Its energy hasn't been tested against measurement."], "values": {"unscreened_plasma_energy_of_free_electrons_eV": 2.51, "lowest_plasmon_eV": 17.42, "interband_onset_eV": null, "reflectance_percent": {"450 nm": 50, "550 nm": 52, "633 nm": 48, "650 nm": 48}, "permittivity_at_633_nm": {"ε1": 22, "ε2": 16}, "dip_in_reflectance": {"wavelength_nm": 410, "reflectance_percent": 47}, "interband_ε2": {"0.5 eV": 31, "0.75 eV": 16, "1 eV": 5.6, "1.25 eV": 8.5, "1.5 eV": 11, "2 eV": 17, "3 eV": 18, "5 eV": 12}, "colour_CIELAB": {"L*": 77, "a*": -5, "b*": 1, "C*": 5}, "sunlight_absorbed_by_an_opaque_piece_percent": 53, "daylight_through_a_10_nm_film_percent": 17, "absorption_of_a_small_sphere_in_water_um2_per_um3": {"400 to 700 nm": 8.1, "700 to 1350 nm": 2.8}, "mean_interband_ε2_from_800_to_2500_nm": 12}, "structure": {"cell": {"a": 8.36}, "sites": [["Y", "8c", 0.25, 0.25, 0.25], ["Ir", "2a", 0, 0, 0], ["Ir", "12d", 0.25, 0, 0.5], ["Ge", "12e", 0.32, 0, 0]], "relaxed_in": "r²SCAN", "starting_structure": "a calculated one from the Open Quantum Materials Database"}, "ground_state": {"method": "r²SCAN", "program": "dft", "energy_above_hull_meV_per_atom": 0, "magnetic_order": "none"}, "notes_on_the_results": {"notes": ["The mean ε₁ first rises through zero at 0.65 eV, but with an ε₂ of 18 that is too damped to count as a plasmon. The lowest zero that is sharp, or has little loss, is the plasmon at 17.42 eV.", "Up to 8 eV, the mean ε₂ of the transitions between bands has local peaks of 28 at 2.4 eV and 14 at 5.2 eV. It is already over 1 at 0.3 eV, the lowest energy that is looked at, so no onset is given. A clear window, in which it stays under 1 just above the plasmon, is looked for only where the plasmon lies under 5 eV.", "Between 0.5 and 5 eV, a small sphere of it in water absorbs with its most prominent peak at 0.88 eV, where its cross-section for each volume is 6.1 μm² per μm³ and ε is 3.4 + 11i. By 5 eV that cross-section has risen further, to 36. The sphere's plasmon needs ε₁ near −3.5 and a small ε₂."]}, "run_times": {"this_property": ["r²SCAN single point with independent-particle optics (17 atoms, 6×6×6 k-mesh, 142 empty bands): 16 min on 4 vCPUs (AMD EPYC)."]}}